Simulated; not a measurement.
{"formula": "BiMg30MnO32", "space_group": "P4/mmm", "property": "Bader charges", "method": {"name": "r²SCAN+U (U = 1.7 eV on Mn), with Bader's analysis of the density", "program": "our DFT code", "known_error": "In our tests on over 100 crystals, our DFT code's and VASP's mean charges of an element differed by 0.01 e in the median, and by about 0.3 e at most, in perchlorates, where our DFT code's match a calculation with all the electrons."}, "notes": ["Sites are numbered by element in the order of the structure's list, and are given only where an element's atoms differ by 0.05 e or more.", "A Bader charge is not an oxidation state: in a salt it's usually smaller, and in an alloy it also counts how the atoms share the space.", "Our own script averages the atoms' charges, and gives any maximum of the density on a bond between two like atoms of a non-metal or metalloid to those atoms.", "The values leave out spin–orbit coupling.", "The remaining notes are on the crystal's structure and ground state.", "The ground state's band edges weren't searched for again with spin–orbit coupling, so its gap with that may be too wide. The ground state's two gaps alone don't show whether spin–orbit coupling has inverted the bands.", "In our tests on oxides, the gap in r²SCAN with a U missed measured ones by 0.5 eV on average, and was about as often too wide as too narrow.", "With spin–orbit coupling a gap in r²SCAN+U is usually too narrow, unless the bands are inverted, so it needn't be nearer the real one than the gap without.", "r²SCAN+U can choose the wrong magnetic order, or give one to a crystal that really has none."], "structure": {"cell": {"a": 8.49, "c": 8.642}, "sites": [["Bi", "1a", 0, 0, 0], ["Mg", "1b", 0, 0, 0.5], ["Mg", "1d", 0.5, 0.5, 0.5], ["Mg", "2e", 0, 0.5, 0.5], ["Mg", "2f", 0, 0.5, 0], ["Mg", "4j", 0.2552, 0.2552, 0], ["Mg", "4k", 0.2507, 0.2507, 0.5], ["Mg", "8s", 0.2531, 0, 0.2574], ["Mg", "8t", 0.2493, 0.5, 0.2523], ["Mn", "1c", 0.5, 0.5, 0], ["O", "2g", 0, 0, 0.2844], ["O", "2h", 0.5, 0.5, 0.2573], ["O", "4i", 0, 0.5, 0.2538], ["O", "4l", 0.2705, 0, 0], ["O", "4m", 0.2564, 0, 0.5], ["O", "4n", 0.2465, 0.5, 0], ["O", "4o", 0.2507, 0.5, 0.5], ["O", "8r", 0.2503, 0.2503, 0.2492]], "relaxed_in": "r²SCAN+U (U = 1.7 eV on Mn)", "starting_structure": "a calculated one from the Materials Project"}, "values": {"mean_charges_e": {"Bi": 1.24, "Mg": 1.74, "Mn": 1.46, "O": -1.72}, "charges_of_unlike_sites_e": {"O1": -1.69, "O2": -1.7, "O3": -1.74, "O4": -1.64, "O5": -1.75, "O6": -1.7, "O7": -1.74, "O8": -1.75}, "mean_basin_volumes_Å3": {"Bi": 17.9, "Mg": 4.6, "Mn": 9.2, "O": 14.3}}, "ground_state": {"method": "r²SCAN+U", "program": "our DFT code", "energy_above_hull_meV_per_atom": 103, "magnetic_order": "antiferromagnetic"}, "run_times": {"this_property": ["Our DFT code, r²SCAN+U single point with Bader charges (128 atoms, 36 k-points, spin-polarised): 4.3 min on 16 vCPUs (Intel Xeon)."]}}